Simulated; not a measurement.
{"formula": "Y2RuPdGa4", "space_group": "Amm2", "property": "relaxed structure and formation energy", "method": {"name": "r²SCAN", "program": "dft", "known_error": "On alloys and other crystals with few anions or none in our tests, it missed measured formation enthalpies by 0.05 eV per atom and volumes by 1.5% on average. Its competing phases and elements may have used any of our builds. Put on one zero, their energies agreed within 0.13 meV per atom in nine of ten, but about one magnetic run in fifty ended in another state."}, "notes": ["A learned potential took the relaxation's first steps, and DFT finished it. No distortion of lower symmetry was looked for, except any that an order of spins or orbitals brings, so the crystal may be unstable against one.", "The hull is built from a list of measured and predicted phases of these elements, in the same method. Most of those were relaxed by a learned potential and then loosely by DFT, which in a few left the potential's cell as it was.", "In our tests the cohesive energies of 22 transition metals missed by 0.4 eV per atom on average, and a compound carries its elements' errors in proportion.", "The states at the Fermi level are averaged over about 0.1 eV.", "A label such as Y1 counts that element's sites, in the structure's order.", "The formation energy is relative to hcp Y (ferromagnetic in r²SCAN, unlike the real metal; the moments lower that metal by about 40 meV per Y atom), hcp Ru, fcc Pd (ferromagnetic in r²SCAN, unlike the real metal; the moments lower that metal by about 10 meV per Pd atom) and α-Ga.", "Our list of phases has no other structure of this formula, so none was compared."], "values": {"formation_energy_eV_per_atom": -0.719, "energy_above_hull_meV_per_atom": 37, "cohesive_energy_eV_per_atom": 4.47, "band_gap_eV": 0.0, "states_at_fermi_level_per_eV_per_atom": 0.68, "unenhanced_sommerfeld_coefficient_mJ_per_K2_per_mol_of_atoms": 1.59, "density_g_per_cm3": 7.55, "volume_Å3_per_atom": 18.26, "magnetic_order": "none", "dimensions_of_bonding": 3, "is_polar": true, "nearest_neighbours_Å": {"Ga–Ga": 2.56, "Ru–Ga": 2.61, "Pd–Ga": 2.63, "Y–Ru": 2.88, "Y–Pd": 2.91}, "neighbours": {"Y1": "3 Ru (1 at 2.88 and 2 at 3.08 Å), 10 Ga (4 at 3.02, 2 at 3.17 and 4 at 3.33 Å), 2 Pd at 3.53 Å and 2 Y at 3.72 Å", "Y2": "3 Pd (1 at 2.91 and 2 at 3.06 Å), 10 Ga (4 at 3.01, 2 at 3.13 and 4 at 3.37 Å), 2 Ru at 3.52 Å and 2 Y at 3.72 Å", "Ru": "6 Ga (2 at 2.61 and 4 at 2.63 Å) and 3 Y (1 at 2.88 and 2 at 3.08 Å)", "Pd": "6 Ga at 2.63 Å and 3 Y (1 at 2.91 and 2 at 3.06 Å)", "Ga1": "2 Ga at 2.56 and 2.79 Å, 2 Ru at 2.63 Å, 1 Pd at 2.63 Å and 5 Y (2 at 3.01, 1 at 3.17 and 2 at 3.33 Å) [2 more Ga at 3.30 Å]", "Ga2": "2 Ga at 2.59 and 2.79 Å, 1 Ru at 2.61 Å, 2 Pd at 2.63 Å and 5 Y (2 at 3.02, 1 at 3.13 and 2 at 3.37 Å) [2 more Ga at 3.30 Å]"}, "lowest_mixture_of_other_formulas": [{"formula": "Y2Ru5Ga9", "space_group": "I4/mmm", "share_of_atoms": 0.4, "formation_energy_eV_per_atom": -0.569, "structure_is_by_analogy": true}, {"formula": "YPdGa", "space_group": "Pnma", "share_of_atoms": 0.375, "formation_energy_eV_per_atom": -0.944, "structure_is_from": "the Materials Project"}, {"formula": "YGa2", "space_group": "P6/mmm", "share_of_atoms": 0.225, "formation_energy_eV_per_atom": -0.773, "structure_is_from": "the Materials Project"}], "energy_above_that_mixture_meV_per_atom": 37}, "structure": {"cell": {"a": 6.623, "b": 4.356, "c": 10.126}, "sites": [["Y", "2a", 0, 0, 0], ["Y", "2b", 0.5, 0, 0.1667], ["Ru", "2a", 0, 0, 0.2848], ["Pd", "2b", 0.5, 0, 0.8794], ["Ga", "4c", 0.1936, 0, 0.7135], ["Ga", "4c", 0.3047, 0, 0.4477]], "relaxed_in": "r²SCAN", "before_relaxation": {"source": "a calculated one from the Open Quantum Materials Database", "space_group": "Amm2", "cell": {"a": 6.739, "b": 4.35, "c": 10.186}, "sites": [["Y", "2a", 0, 0, 0], ["Y", "2b", 0.5, 0, 0.1599], ["Ru", "2a", 0, 0, 0.2845], ["Pd", "2b", 0.5, 0, 0.8731], ["Ga", "4c", 0.1945, 0, 0.7127], ["Ga", "4c", 0.3037, 0, 0.4443]]}}, "notes_on_the_results": {"notes": ["No lower state came from starting with parallel or opposed spins."]}, "run_times": {"relaxation_and_ground_state": ["The learned potential PET-MAD, first guess at the structure, which DFT may not use (8 atoms): 16 s on 4 vCPUs (AMD EPYC).", "r²SCAN single point, 8 runs (8 atoms): from 12 s (240 k-points, light settings) to 29 s (600 k-points) on 4 vCPUs (AMD EPYC), summing to 2.6 min.", "r²SCAN single point, 4 runs (16 atoms, spin-polarised, light settings): from 19 s (120 k-points) to 28 s (160 k-points) on 16 vCPUs (AMD EPYC), summing to 96 s.", "r²SCAN relaxation, 2 runs (8 atoms): 14 s (300 k-points, 6 steps) and 15 s (600 k-points, 4 steps) on 16 vCPUs (AMD EPYC).", "r²SCAN single point with band energies (8 atoms, 288 k-points, bands at 262 k-points): 16 s on 16 vCPUs (AMD EPYC).", "Together these used 49 vCPU-minutes."]}}